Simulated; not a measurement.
{"material": "amorphous Nb₂O₅", "defect": "O vacancy", "method": "These results are calculated by density functional theory, in the hybrid HSE06 unless a key names another functional. The film is modelled by 6 periodic cells, with no surface, which were chosen from 8 for a low energy and a wide gap. First the learned potential PET-MAD-S 1.6 quenched them from the melt at about 60 K/ps, with springs to keep hot anions from pairing. r²SCAN then aged each by keeping whichever of over 100 local disturbances lowered it, and r²SCAN+rVV10 relaxed it to zero stress. Plain r²SCAN then relaxed its atoms once more. Each site is a random O atom of a cell. The film only relaxes about the defect, and isn't melted or annealed with it. The search can move the defect by a bond or more, and to another place at each charge. Our plane-wave PAW DFT code relaxed each charge at fixed volume and spin, first in r²SCAN (500 eV) from distorted starts and from the neighbouring charges' structures, and then in HSE06 (450 eV) from the best of those, at Γ. Spin–orbit coupling and zero-point motion are left out. Charged cells have Kumagai and Oba's correction, and vertical levels that of Gake et al., both in our own code, with the film's dielectric constants from perturbation theory in r²SCAN, at Γ in one to three of its cells. A carrier that is trapped away from the defect gets a point charge of its own, even in a neutral cell. Where such a neutral has one pair and no spin, the defect's point charge is shifted by the dipole of the ions' moves. With a distant carrier the correction is rough, and can be off by more than the error stated below.", "known_error": "In our tests, mostly on vacancies, H and main-group guests in oxides and nitrides, a site's thermodynamic level in HSE06 moved by 0.05 eV in VASP at the same structures (root mean square), by 0.2 in a cell four times as large, and by 0.2 with 60% more starts, which moved a mean of six sites by 0.1. Most hardly moved, and a few by 1 eV or more. Those starts moved HSE06's vertical levels by 0.4 eV, and formation energies in both HSE06 and r²SCAN by 0.2, apart from two sites in Si₃N₄. Where we compared them, HSE06's gaps of such cells lay from about 1.5 eV under measured ones (SiO₂ and AlN) to about 1 over (Nb₂O₅), so whether a level near an edge is in a real film's gap isn't settled.", "check_against_measurements": "In HSE06, eleven vertical levels in amorphous oxides were 0.9 eV from measured absorption, photoemission and detrapping energies (root mean square), which misses our bar of 0.6, though an absorption also has the attraction that these leave out. The error in a change was 1.2 eV, against 2.1 for predicting none. HSE06's thermodynamic levels in two silicate glasses failed against redox potentials in melts: under 80% of pairs were in order, and changes were worse than predicting none. A melt compensates each charge and these cells don't, and the errors follow the defect's charge, by about 1 eV for each unit.", "warnings": ["Some of these results are doubtful; see the notes after them."], "definitions": "A level is the Fermi level at which two relaxed charges are equal in energy, whatever barrier lies between them. A vertical level keeps the atoms of its first charge, and has no attraction between electron and hole. Each method's edges are its own highest filled and lowest empty levels of the same cell with nothing added. They can be tail states, and they and the film's own traps can lie on the miscoordinated atoms that a fast quench leaves. U is the level at which a charge gains an electron less that at which it loses one. It is given only at sites where every carrier is on or beside the defect, so its mean needn't be the difference of the mean levels. A carrier counts as spread if under about half of it lies in a sphere of 15 atoms' volume. So small a cell can't hold a shallow, hydrogen-like state. A state with no unpaired electron is spin-restricted. Each method has its own state of each charge, which is the lowest that it found before any correction, except that one with a spread carrier has to be 0.7 eV lower to count, and one with a carrier trapped elsewhere 0.5 eV. Charges that weren't tried can be lower, as the film itself can trap further carriers. A bond is any contact within 0.45 Å of the covalent radii's sum that no third atom bridges at over 80°. But two cations, or two anions, that have two N or O neighbours in common count as bonded only if they share a filled orbital near the gap. Formation energies have the Fermi level at the method's own valence edge, and exchange atoms with O₂ molecules. They leave out what the glass itself gained, where undoing the defect shows a gain. That as first relaxed is of the vacancy where it was made, with no search. An atom's spin or share is that in its Voronoi cell. Where a state lists contacts between the film's cations, two that have an N or O neighbour in common appear only if they share a filled orbital near the gap. A real bond can be missing from that list.", "charges_tried": ["+2", "+1", "0", "−1", "−2"], "site": "1 of 6", "place_angstrom": [7.19, 9.56, 8.24], "bonds_of_the_O_that_was_there_in_r2scan": "Nb at 1.88, Nb at 1.91 Å", "the_host_cells_atoms_by_number_of_bonds_in_r2scan": {"Nb": {"5": 5, "6": 20, "7": 5}, "O": {"2": 46, "3": 28, "4": 1}}, "structure_before_relaxing_made_from_the_r2scan_host": {"lattice_angstrom": [[11.512, -0.015, 0.574], [-0.01, 10.748, 0.64], [0.573, 0.649, 11.351]], "positions_angstrom": {"Nb1": [6.66, 9.51, 2.52], "Nb2": [5.42, 9.87, 7.7], "Nb3": [1.35, 2.4, 8.86], "Nb4": [9.35, 10.82, 0.12], "Nb5": [4.85, 7.41, 5.69], "Nb6": [8.28, 1.23, 5.79], "Nb7": [1.37, 9.52, 9.82], "Nb8": [2.93, 7.28, 12.13], "Nb9": [1.31, 6.14, 6.34], "Nb10": [6.07, 6.37, 10.17], "Nb11": [9.18, 4.32, 4.48], "Nb12": [0.21, 3.39, 5.44], "Nb13": [8.45, 7.42, 4.72], "Nb14": [11.64, 7.8, 3.93], "Nb15": [4.45, 2.54, 7.27], "Nb16": [4.84, 9.69, 11.32], "Nb17": [7.38, 2.85, 9.11], "Nb18": [4.88, 6.33, 2.7], "Nb19": [8.22, 8.67, 9.58], "Nb20": [0.41, 5.66, 10.1], "Nb21": [8.89, 1.68, 2.22], "Nb22": [4.58, 11.41, 5.07], "Nb23": [0.83, 11.32, 3.8], "Nb24": [3.16, 1.67, 0.41], "Nb25": [9.33, 5.88, 8.01], "Nb26": [3.36, 6.82, 8.75], "Nb27": [10.09, 7.29, 0.98], "Nb28": [10.92, 9.35, 7.28], "Nb29": [5.66, 3.29, 1.01], "Nb30": [5.6, 3.68, 4.57], "O31": [0.55, 2.57, 7.08], "O32": [9.12, 7.92, 11.44], "O33": [4.17, 7.73, 4.01], "O34": [11.04, 6.0, 12.29], "O35": [8.21, 5.82, 3.73], "O36": [5.47, 10.42, 3.51], "O37": [9.99, 12.15, 1.37], "O38": [10.49, 0.82, -1.7], "O39": [3.96, 7.71, 1.37], "O40": [9.75, 2.8, 5.75], "O41": [4.13, 2.53, 5.24], "O42": [11.93, 7.79, 10.79], "O43": [4.77, 5.55, 8.98], "O44": [2.79, 2.76, 10.28], "O45": [1.93, 0.61, 9.08], "O46": [2.37, 6.08, 10.71], "O47": [7.7, 6.59, 9.14], "O48": [9.35, 10.58, 6.9], "O49": [2.84, 3.19, 7.82], "O50": [5.41, 2.15, 3.33], "O51": [1.75, 4.51, 5.46], "O52": [2.94, 11.13, 4.53], "O53": [3.98, 11.17, 11.95], "O54": [4.82, 10.13, 9.47], "O55": [0.87, 9.41, 3.04], "O56": [3.27, 6.6, 6.67], "O57": [9.48, 3.37, 2.92], "O58": [10.19, 8.12, 5.31], "O59": [9.85, 7.58, 2.89], "O60": [4.17, 11.39, 7.31], "O61": [8.54, 4.27, 8.42], "O62": [0.89, 2.18, 4.26], "O63": [4.3, 7.54, 10.4], "O64": [8.35, 1.92, 10.3], "O65": [7.4, 3.32, 4.95], "O66": [10.93, 4.8, 4.67], "O67": [11.14, 9.9, 11.85], "O68": [8.16, 10.55, 1.92], "O69": [0.44, 10.28, 5.51], "O70": [10.45, 5.92, 9.6], "O71": [6.74, 7.34, 5.71], "O72": [7.89, 1.93, 7.56], "O73": [4.99, 5.6, 4.65], "O74": [9.43, 8.01, 8.16], "O75": [6.58, 8.27, 10.51], "O76": [-0.81, 0.88, 2.57], "O77": [0.7, 6.99, 1.65], "O78": [1.66, 5.92, 8.36], "O79": [6.46, 0.56, 5.78], "O80": [6.72, 4.38, 10.44], "O81": [8.93, 10.21, 10.26], "O82": [5.55, 2.26, 8.82], "O83": [5.95, 6.1, 12.02], "O84": [4.77, 9.42, 5.85], "O85": [6.32, 7.53, 2.49], "O86": [0.52, 3.81, 9.87], "O87": [3.72, 3.36, 1.14], "O88": [3.06, 5.69, 2.24], "O89": [11.55, 9.89, 8.91], "O90": [4.96, 7.95, 7.81], "O91": [5.75, 4.5, 2.75], "O92": [1.84, 1.26, 1.68], "O93": [11.93, 7.75, 7.34], "O94": [2.58, 9.11, 11.28], "O95": [8.25, 1.01, 3.88], "O96": [8.87, 5.9, 6.17], "O97": [5.19, 1.59, 0.39], "O98": [5.5, 3.93, 6.63], "O99": [2.48, 8.59, 8.67], "O100": [11.13, 5.18, 7.26], "O101": [6.44, 10.24, 12.13], "O102": [7.82, 9.0, 4.05], "O103": [1.27, 6.96, 4.52], "O104": [7.43, 2.61, 1.48]}}, "gap_in_hse06_ev": 4.23, "gap_in_r2scan_ev": 3.12, "levels": [{"charges": "+2/+1", "above_valence_edge_in_hse06_ev": 3.84, "below_conduction_edge_in_hse06_ev": 0.4, "above_valence_edge_in_r2scan_ev": 3.15}, {"charges": "+1/0", "above_valence_edge_in_hse06_ev": 3.66, "below_conduction_edge_in_hse06_ev": 0.57, "above_valence_edge_in_r2scan_ev": 2.82, "notes_on_hse06": ["Here a carrier lies mainly on the film's atoms beyond the defect's first neighbours at charge 0, in a trap that the film has anyway or that the defect made, or the defect has moved."]}, {"charges": "0/−1", "above_valence_edge_in_hse06_ev": 3.75, "below_conduction_edge_in_hse06_ev": 0.48, "above_valence_edge_in_r2scan_ev": 3.11, "notes_on_hse06": ["Here a carrier lies mainly on the film's atoms beyond the defect's first neighbours at charge 0 and −1, in a trap that the film has anyway or that the defect made, or the defect has moved."]}, {"charges": "−1/−2", "above_valence_edge_in_hse06_ev": 3.98, "below_conduction_edge_in_hse06_ev": 0.26, "above_valence_edge_in_r2scan_ev": 3.07, "notes_on_hse06": ["Here a carrier lies mainly on the film's atoms beyond the defect's first neighbours at charge −1 and −2, in a trap that the film has anyway or that the defect made, or the defect has moved."]}, {"charges": "+2/0", "above_valence_edge_in_hse06_ev": 3.75, "below_conduction_edge_in_hse06_ev": 0.48, "above_valence_edge_in_r2scan_ev": 2.98, "notes_on_hse06": ["Here a carrier lies mainly on the film's atoms beyond the defect's first neighbours at charge 0, in a trap that the film has anyway or that the defect made, or the defect has moved."]}], "vertical_levels": [{"from_charge": "+1", "to_charge": "+2", "above_valence_edge_in_hse06_ev": 2.81, "below_conduction_edge_in_hse06_ev": 1.42}], "neutral_formation_energy_as_first_relaxed_in_hse06_ev": 4.31, "states_in_hse06": [{"charge": "+2", "unpaired_electrons": 0, "lowest_of_the_charges_tried_at_fermi_levels": "below 3.75 eV", "formation_energy_in_hse06_ev": -3.44, "formation_energy_in_r2scan_ev": -1.64, "correction_included_in_hse06_ev": 0.0, "O_atoms_that_moved_over_1.2_angstrom_and_may_have_moved_the_defect": 1, "unpaired_electrons_tried_in_either_method": [0], "starts": {"HSE06": 1, "r²SCAN": 9}, "largest_force_ev_per_angstrom": 0.024, "relaxed_positions_of_atoms_that_moved_over_0.15_angstrom": {"Nb2": [5.54, 9.72, 7.67], "Nb3": [1.15, 2.36, 8.9], "Nb4": [9.19, 10.71, 0.3], "Nb6": [8.43, 1.18, 5.89], "Nb7": [1.68, 9.62, 9.45], "Nb8": [2.94, 7.48, 12.05], "Nb14": [11.72, 8.24, 4.22], "Nb16": [4.8, 9.92, 11.28], "Nb19": [8.83, 8.15, 10.04], "Nb20": [0.45, 5.83, 9.88], "Nb22": [4.4, 11.34, 5.15], "Nb24": [2.99, 1.89, 0.41], "Nb25": [9.37, 5.63, 8.0], "Nb26": [3.55, 6.78, 8.73], "Nb27": [10.43, 7.39, 1.28], "Nb28": [10.84, 9.21, 7.28], "Nb30": [5.44, 3.61, 4.61], "O31": [0.28, 2.62, 7.22], "O32": [9.36, 7.68, 11.84], "O34": [11.48, 6.15, 12.2], "O36": [5.39, 10.25, 3.65], "O37": [9.7, 12.3, 1.34], "O38": [10.64, 0.52, -1.37], "O40": [9.61, 2.78, 5.87], "O41": [3.91, 2.51, 5.26], "O42": [11.97, 8.38, 10.94], "O44": [2.28, 2.67, 10.42], "O45": [2.14, 0.65, 8.71], "O46": [2.4, 6.43, 10.48], "O47": [7.89, 6.35, 9.15], "O48": [9.77, 10.85, 7.01], "O50": [5.6, 1.91, 3.73], "O53": [4.02, 11.47, 11.73], "O54": [5.28, 10.16, 9.47], "O55": [1.0, 9.66, 2.71], "O57": [9.36, 3.36, 3.01], "O58": [10.07, 8.12, 5.53], "O59": [10.19, 7.53, 3.19], "O60": [4.57, 11.42, 7.23], "O61": [8.75, 3.99, 8.47], "O62": [0.68, 1.91, 4.52], "O63": [4.57, 7.53, 10.27], "O64": [8.18, 1.65, 10.12], "O65": [7.26, 3.51, 4.95], "O66": [10.83, 4.67, 4.84], "O67": [10.63, 9.97, 12.52], "O68": [7.91, 10.77, 1.99], "O69": [0.32, 9.76, 5.01], "O70": [10.37, 6.47, 9.65], "O71": [6.74, 7.49, 5.58], "O72": [7.46, 1.97, 7.36], "O73": [5.12, 5.65, 4.56], "O74": [9.4, 8.26, 8.14], "O75": [7.01, 8.18, 10.35], "O77": [0.87, 7.33, 1.64], "O78": [1.78, 5.98, 8.28], "O79": [7.14, -0.46, 6.4], "O81": [9.13, 9.93, 10.36], "O82": [5.41, 2.41, 8.9], "O83": [6.16, 6.15, 11.99], "O86": [0.3, 4.05, 9.62], "O87": [3.66, 3.59, 0.34], "O88": [3.07, 5.73, 2.04], "O89": [11.77, 9.9, 8.69], "O90": [5.24, 7.81, 7.73], "O91": [5.27, 4.28, 2.69], "O92": [1.85, 1.68, 1.85], "O94": [2.83, 9.26, 11.04], "O95": [8.19, 1.01, 4.07], "O96": [8.75, 5.84, 6.28], "O97": [4.93, 1.64, 1.02], "O98": [5.3, 3.96, 6.61], "O99": [2.83, 8.65, 8.42], "O100": [11.16, 5.22, 7.4], "O102": [8.0, 8.93, 3.78], "O104": [7.34, 2.74, 1.54]}}, {"charge": "+1", "unpaired_electrons": 1, "carriers": "on or beside the defect", "formation_energy_in_hse06_ev": 0.4, "formation_energy_in_r2scan_ev": 1.51, "correction_included_in_hse06_ev": -0.03, "O_atoms_that_moved_over_1.2_angstrom_and_may_have_moved_the_defect": 2, "atoms_with_most_spin": [{"atom": "Nb2", "spin": 0.64, "from_where_the_vacancy_was_made_angstrom": 2.4, "bonds": "O at 1.94, O at 1.95, O at 1.99, O at 2.03, O at 2.11, O at 2.23 Å"}], "other_minima": [{"uncorrected_energy_over_this_in_hse06_ev": -0.16, "unpaired_electrons": 1, "carriers": "some trapped elsewhere in the film"}], "unpaired_electrons_tried_in_either_method": [1], "starts": {"HSE06": 3, "r²SCAN": 17}, "largest_force_ev_per_angstrom": 0.025, "relaxed_positions_of_atoms_that_moved_over_0.15_angstrom": {"Nb1": [6.48, 9.34, 2.6], "Nb2": [4.84, 9.67, 7.84], "Nb5": [4.95, 7.47, 5.4], "Nb6": [7.85, 0.77, 6.02], "Nb7": [1.59, 9.42, 9.52], "Nb10": [6.14, 6.3, 10.0], "Nb11": [9.18, 4.19, 4.32], "Nb12": [-0.05, 3.41, 5.57], "Nb14": [11.73, 7.98, 3.92], "Nb15": [4.54, 2.41, 7.15], "Nb16": [4.66, 10.01, 11.43], "Nb17": [7.64, 3.02, 8.99], "Nb18": [5.06, 6.34, 2.4], "Nb19": [8.36, 8.5, 9.97], "Nb21": [8.63, 1.44, 2.37], "Nb22": [4.45, 11.31, 5.02], "Nb23": [0.67, 11.44, 3.89], "Nb24": [2.94, 1.82, 0.56], "Nb25": [9.6, 6.1, 8.06], "Nb26": [3.66, 6.67, 8.39], "Nb27": [10.27, 7.34, 1.08], "Nb29": [5.61, 3.25, 0.87], "Nb30": [5.51, 3.72, 4.45], "O32": [9.22, 7.83, 11.51], "O33": [4.81, 8.04, 3.6], "O35": [8.39, 5.88, 3.72], "O36": [5.48, 10.57, 3.58], "O37": [9.79, 12.07, 1.5], "O38": [10.49, 0.71, -1.58], "O39": [4.11, 7.67, 1.05], "O40": [9.66, 2.93, 5.76], "O41": [5.8, 1.85, 5.58], "O42": [12.18, 7.9, 10.93], "O43": [5.02, 5.41, 8.63], "O44": [2.62, 2.7, 10.39], "O46": [2.22, 5.85, 11.09], "O47": [7.89, 6.44, 9.33], "O49": [2.86, 2.74, 7.86], "O50": [4.61, 2.35, 3.51], "O52": [2.79, 11.16, 4.54], "O53": [3.74, 11.25, 12.34], "O54": [4.8, 10.47, 9.61], "O55": [0.92, 9.58, 3.03], "O56": [3.26, 6.72, 6.38], "O57": [9.39, 3.19, 2.84], "O58": [10.26, 8.32, 5.23], "O60": [3.95, 11.36, 7.15], "O61": [8.77, 4.34, 8.38], "O62": [0.73, 2.19, 4.41], "O63": [4.2, 7.14, 10.14], "O65": [7.27, 3.85, 4.87], "O67": [10.88, 9.88, 12.02], "O68": [7.96, 10.48, 2.03], "O70": [10.64, 6.25, 9.64], "O71": [6.72, 7.26, 5.58], "O73": [4.91, 5.72, 4.34], "O74": [9.25, 8.21, 8.31], "O75": [6.51, 8.29, 10.13], "O76": [-1.02, 0.78, 2.73], "O77": [0.75, 7.18, 1.62], "O78": [1.86, 6.02, 8.32], "O79": [6.65, -0.48, 6.62], "O81": [8.73, 10.22, 10.35], "O82": [5.74, 2.63, 8.51], "O83": [6.03, 6.1, 11.83], "O84": [4.59, 9.36, 5.76], "O85": [6.57, 7.42, 2.09], "O86": [0.48, 3.87, 9.7], "O87": [3.69, 3.52, 0.97], "O88": [3.14, 5.88, 2.18], "O89": [11.66, 9.67, 8.84], "O90": [5.15, 7.77, 7.59], "O91": [5.76, 4.44, 2.57], "O92": [1.6, 1.57, 1.83], "O93": [11.42, 7.42, 7.34], "O94": [2.79, 9.09, 11.11], "O95": [7.96, 1.01, 4.12], "O96": [8.93, 6.35, 6.34], "O97": [4.97, 1.6, 0.42], "O98": [4.52, 3.94, 6.1], "O99": [2.89, 8.73, 8.38], "O100": [11.14, 5.05, 7.36], "O101": [6.33, 10.3, 12.21], "O103": [1.3, 7.13, 4.57], "O104": [7.17, 2.39, 1.69]}}, {"charge": "0", "unpaired_electrons": 2, "carriers": "some trapped elsewhere in the film", "lowest_of_the_charges_tried_at_fermi_levels": "above 3.75 eV and below 3.75 eV", "formation_energy_in_hse06_ev": 4.06, "formation_energy_in_r2scan_ev": 4.33, "correction_included_in_hse06_ev": 0.01, "O_atoms_that_moved_over_1.2_angstrom_and_may_have_moved_the_defect": 2, "atoms_with_most_spin": [{"atom": "Nb2", "spin": 0.67, "from_where_the_vacancy_was_made_angstrom": 2.5, "bonds": "O at 1.93, O at 1.94, O at 2.01, O at 2.05, O at 2.12, O at 2.20 Å"}, {"atom": "Nb10", "spin": 0.6, "from_where_the_vacancy_was_made_angstrom": 3.9, "bonds": "O at 1.92, O at 1.92, O at 2.04, O at 2.11, O at 2.14, O at 2.19 Å"}], "other_minima": [{"uncorrected_energy_over_this_in_hse06_ev": 0.07, "unpaired_electrons": 0}, {"uncorrected_energy_over_this_in_hse06_ev": 0.08, "unpaired_electrons": 2}, {"uncorrected_energy_over_this_in_hse06_ev": 0.27, "unpaired_electrons": 2}], "unpaired_electrons_tried_in_either_method": [0, 2], "starts": {"HSE06": 7, "r²SCAN": 25}, "largest_force_ev_per_angstrom": 0.015, "relaxed_positions_of_atoms_that_moved_over_0.15_angstrom": {"Nb1": [6.53, 9.29, 2.46], "Nb2": [4.72, 9.71, 7.86], "Nb3": [1.38, 2.28, 9.03], "Nb4": [9.24, 10.71, 0.2], "Nb5": [4.89, 7.47, 5.43], "Nb6": [7.74, 0.8, 6.04], "Nb7": [1.45, 9.4, 9.54], "Nb10": [6.12, 6.24, 9.99], "Nb11": [9.35, 4.66, 4.49], "Nb12": [0.31, 3.3, 5.75], "Nb13": [8.37, 7.52, 4.87], "Nb15": [4.56, 2.4, 7.15], "Nb16": [4.52, 10.01, 11.44], "Nb17": [7.66, 3.0, 9.0], "Nb18": [5.03, 6.28, 2.42], "Nb19": [8.3, 8.49, 9.87], "Nb20": [0.55, 5.65, 10.19], "Nb21": [8.81, 1.84, 2.59], "Nb22": [4.48, 11.27, 4.9], "Nb23": [0.73, 11.36, 3.91], "Nb24": [2.99, 1.84, 0.65], "Nb25": [9.58, 6.09, 8.06], "Nb26": [3.73, 6.62, 8.43], "Nb27": [10.23, 7.35, 1.03], "Nb28": [10.76, 9.31, 7.17], "O31": [0.47, 2.37, 7.29], "O33": [4.73, 7.97, 3.63], "O35": [8.17, 6.12, 3.76], "O36": [5.54, 10.59, 3.54], "O37": [9.56, 11.93, 1.67], "O38": [10.53, 0.82, -1.35], "O39": [4.07, 7.65, 1.05], "O40": [10.05, 3.34, 5.68], "O41": [5.94, 1.85, 5.61], "O42": [12.2, 7.77, 10.87], "O43": [4.98, 5.29, 8.58], "O44": [2.72, 2.74, 10.43], "O45": [1.85, 0.46, 9.24], "O46": [2.17, 5.75, 11.21], "O47": [7.9, 6.45, 9.31], "O49": [2.89, 2.75, 7.91], "O50": [4.61, 2.35, 3.61], "O52": [2.84, 10.99, 4.36], "O53": [3.65, 11.26, 12.41], "O54": [4.69, 10.51, 9.63], "O55": [0.67, 9.49, 3.12], "O56": [3.28, 6.73, 6.38], "O57": [9.47, 3.52, 2.96], "O58": [10.16, 8.29, 5.31], "O59": [9.88, 7.79, 2.8], "O60": [3.94, 11.43, 7.06], "O61": [8.81, 4.32, 8.44], "O62": [0.94, 2.05, 4.54], "O63": [4.1, 7.03, 10.24], "O65": [7.4, 3.89, 4.82], "O66": [10.79, 5.7, 4.22], "O68": [8.02, 9.95, 1.69], "O70": [10.62, 6.11, 9.6], "O72": [8.09, 1.98, 7.39], "O73": [5.02, 5.7, 4.39], "O74": [9.15, 8.14, 8.15], "O75": [6.49, 8.31, 10.11], "O76": [-0.95, 1.0, 2.84], "O77": [0.71, 7.14, 1.61], "O78": [1.87, 6.02, 8.36], "O79": [6.59, -0.45, 6.74], "O80": [6.76, 4.24, 10.39], "O82": [5.81, 2.52, 8.48], "O83": [6.0, 6.02, 11.89], "O84": [4.59, 9.36, 5.78], "O85": [6.51, 7.41, 2.04], "O88": [3.12, 5.88, 2.24], "O89": [11.55, 9.67, 8.85], "O90": [5.08, 7.82, 7.68], "O91": [5.78, 4.41, 2.61], "O92": [1.59, 1.59, 1.86], "O93": [11.38, 7.41, 7.41], "O94": [2.71, 9.04, 11.15], "O95": [8.03, 1.07, 4.15], "O96": [9.0, 6.0, 6.21], "O97": [4.98, 1.59, 0.47], "O98": [4.61, 3.93, 6.13], "O99": [2.78, 8.82, 8.41], "O100": [11.24, 5.03, 7.33], "O101": [6.17, 10.34, 12.19], "O102": [7.61, 8.98, 4.11], "O103": [1.27, 7.18, 4.67], "O104": [7.21, 2.44, 1.76]}}, {"charge": "−1", "unpaired_electrons": 3, "carriers": "some trapped elsewhere in the film", "lowest_of_the_charges_tried_at_fermi_levels": "above 3.75 eV and below 3.98 eV", "formation_energy_in_hse06_ev": 7.81, "formation_energy_in_r2scan_ev": 7.44, "correction_included_in_hse06_ev": 0.13, "O_atoms_that_moved_over_1.2_angstrom_and_may_have_moved_the_defect": 2, "atoms_with_most_spin": [{"atom": "Nb26", "spin": 0.75, "from_where_the_vacancy_was_made_angstrom": 4.7, "bonds": "O at 1.93, O at 1.99, O at 2.00, O at 2.13, O at 2.20, O at 2.21, O at 2.44 Å"}, {"atom": "Nb27", "spin": 0.66, "from_where_the_vacancy_was_made_angstrom": 5.8, "bonds": "O at 1.87, O at 1.98, O at 2.01, O at 2.08, O at 2.09, O at 2.24 Å"}, {"atom": "Nb2", "spin": 0.65, "from_where_the_vacancy_was_made_angstrom": 2.5, "bonds": "O at 1.90, O at 1.95, O at 2.01, O at 2.06, O at 2.11, O at 2.21 Å"}], "other_minima": [{"uncorrected_energy_over_this_in_hse06_ev": 0.0, "unpaired_electrons": 1}, {"uncorrected_energy_over_this_in_hse06_ev": 0.23, "unpaired_electrons": 1}, {"uncorrected_energy_over_this_in_hse06_ev": 0.23, "unpaired_electrons": 3}, {"uncorrected_energy_over_this_in_hse06_ev": 0.32, "unpaired_electrons": 3}], "unpaired_electrons_tried_in_either_method": [1, 3], "starts": {"HSE06": 7, "r²SCAN": 30}, "largest_force_ev_per_angstrom": 0.02, "relaxed_positions_of_atoms_that_moved_over_0.15_angstrom": {"Nb1": [6.5, 9.22, 2.46], "Nb2": [4.7, 9.63, 7.92], "Nb3": [1.3, 2.3, 9.06], "Nb4": [9.23, 10.62, 0.21], "Nb6": [7.73, 0.74, 6.09], "Nb7": [1.36, 9.44, 9.63], "Nb11": [9.32, 4.65, 4.47], "Nb12": [0.29, 3.37, 5.73], "Nb13": [8.41, 7.53, 4.87], "Nb15": [4.51, 2.32, 7.21], "Nb16": [4.48, 9.98, 11.46], "Nb17": [7.54, 2.92, 9.1], "Nb19": [8.44, 8.47, 9.85], "Nb21": [8.77, 1.82, 2.63], "Nb22": [4.47, 11.22, 4.94], "Nb23": [0.72, 11.38, 3.92], "Nb24": [2.98, 1.85, 0.63], "Nb27": [10.28, 7.3, 1.13], "O31": [0.41, 2.52, 7.33], "O32": [9.24, 7.83, 11.34], "O33": [4.74, 7.89, 3.77], "O35": [8.13, 6.12, 3.78], "O37": [9.44, 11.87, 1.71], "O38": [10.45, 0.88, -1.34], "O40": [10.01, 3.35, 5.68], "O41": [5.89, 1.79, 5.63], "O42": [12.08, 7.79, 10.8], "O43": [4.91, 5.44, 9.01], "O45": [1.8, 0.5, 9.33], "O47": [7.8, 6.44, 9.19], "O48": [9.26, 10.44, 6.94], "O49": [2.85, 2.67, 7.9], "O50": [4.56, 2.32, 3.65], "O52": [2.83, 10.97, 4.41], "O53": [3.63, 11.28, 12.36], "O54": [4.66, 10.5, 9.67], "O55": [0.67, 9.5, 3.13], "O56": [3.28, 6.7, 6.51], "O57": [9.46, 3.51, 2.94], "O59": [9.88, 7.8, 2.88], "O60": [3.92, 11.35, 7.1], "O61": [8.75, 4.21, 8.46], "O62": [0.9, 2.09, 4.54], "O65": [7.37, 3.83, 4.8], "O66": [10.75, 5.68, 4.22], "O68": [8.0, 9.8, 1.64], "O70": [10.58, 6.01, 9.52], "O71": [6.74, 7.33, 5.9], "O73": [5.0, 5.66, 4.52], "O75": [6.62, 8.34, 10.19], "O76": [-0.95, 1.02, 2.84], "O79": [6.56, -0.5, 6.79], "O80": [6.82, 4.27, 10.47], "O81": [8.85, 10.24, 10.11], "O82": [5.71, 2.48, 8.62], "O84": [4.6, 9.3, 5.84], "O85": [6.45, 7.38, 2.06], "O87": [3.69, 3.53, 1.06], "O90": [5.06, 7.76, 7.8], "O92": [1.61, 1.61, 1.87], "O95": [8.02, 1.05, 4.19], "O97": [4.98, 1.61, 0.52], "O98": [4.64, 3.88, 6.25], "O99": [2.73, 8.83, 8.51], "O101": [6.12, 10.35, 12.23], "O102": [7.62, 8.97, 4.12], "O103": [1.37, 7.1, 4.54], "O104": [7.16, 2.46, 1.83]}}, {"charge": "−2", "unpaired_electrons": 4, "carriers": "some trapped elsewhere in the film", "lowest_of_the_charges_tried_at_fermi_levels": "above 3.98 eV", "formation_energy_in_hse06_ev": 11.79, "formation_energy_in_r2scan_ev": 10.51, "correction_included_in_hse06_ev": 0.25, "O_atoms_that_moved_over_1.2_angstrom_and_may_have_moved_the_defect": 2, "atoms_with_most_spin": [{"atom": "Nb26", "spin": 0.77, "from_where_the_vacancy_was_made_angstrom": 4.7, "bonds": "O at 1.93, O at 2.00, O at 2.01, O at 2.13, O at 2.19, O at 2.20, O at 2.45 Å"}, {"atom": "Nb2", "spin": 0.66, "from_where_the_vacancy_was_made_angstrom": 2.5, "bonds": "O at 1.90, O at 1.95, O at 2.03, O at 2.06, O at 2.12, O at 2.19 Å"}, {"atom": "Nb27", "spin": 0.66, "from_where_the_vacancy_was_made_angstrom": 5.8, "bonds": "O at 1.87, O at 1.98, O at 2.00, O at 2.08, O at 2.08, O at 2.24 Å"}, {"atom": "Nb3", "spin": 0.41, "from_where_the_vacancy_was_made_angstrom": 7.0, "bonds": "O at 1.92, O at 1.93, O at 1.98, O at 1.99, O at 2.02, O at 2.04 Å"}], "other_minima": [{"uncorrected_energy_over_this_in_hse06_ev": 0.0, "unpaired_electrons": 2}, {"uncorrected_energy_over_this_in_hse06_ev": 0.2, "unpaired_electrons": 2}, {"uncorrected_energy_over_this_in_hse06_ev": 0.26, "unpaired_electrons": 4}, {"uncorrected_energy_over_this_in_hse06_ev": 0.52, "unpaired_electrons": 0, "carriers": "some spread over the cell"}], "unpaired_electrons_tried_in_either_method": [0, 2, 4], "starts": {"HSE06": 5, "r²SCAN": 33}, "largest_force_ev_per_angstrom": 0.022, "relaxed_positions_of_atoms_that_moved_over_0.15_angstrom": {"Nb1": [6.51, 9.23, 2.46], "Nb2": [4.68, 9.62, 7.92], "Nb3": [1.3, 2.35, 9.04], "Nb4": [9.24, 10.65, 0.18], "Nb6": [7.72, 0.73, 6.09], "Nb7": [1.35, 9.48, 9.67], "Nb11": [9.31, 4.65, 4.46], "Nb12": [0.28, 3.39, 5.71], "Nb13": [8.42, 7.53, 4.85], "Nb15": [4.51, 2.32, 7.2], "Nb16": [4.49, 9.97, 11.45], "Nb17": [7.52, 2.92, 9.1], "Nb19": [8.43, 8.48, 9.84], "Nb21": [8.76, 1.82, 2.63], "Nb22": [4.46, 11.22, 4.94], "Nb23": [0.71, 11.4, 3.91], "Nb24": [2.99, 1.84, 0.61], "Nb27": [10.27, 7.3, 1.13], "O31": [0.41, 2.53, 7.29], "O32": [9.23, 7.83, 11.33], "O33": [4.72, 7.89, 3.77], "O35": [8.13, 6.11, 3.76], "O36": [5.52, 10.54, 3.58], "O37": [9.43, 11.88, 1.7], "O38": [10.43, 0.89, -1.36], "O40": [9.99, 3.35, 5.68], "O41": [5.89, 1.78, 5.61], "O43": [4.9, 5.46, 9.02], "O45": [1.75, 0.5, 9.32], "O47": [7.78, 6.45, 9.18], "O48": [9.26, 10.45, 6.94], "O49": [2.87, 2.68, 7.86], "O50": [4.54, 2.33, 3.65], "O52": [2.82, 10.97, 4.4], "O53": [3.64, 11.27, 12.36], "O54": [4.66, 10.51, 9.66], "O55": [0.67, 9.5, 3.12], "O56": [3.28, 6.7, 6.5], "O59": [9.87, 7.81, 2.89], "O60": [3.91, 11.35, 7.09], "O61": [8.7, 4.22, 8.42], "O62": [0.9, 2.11, 4.5], "O65": [7.37, 3.83, 4.79], "O66": [10.76, 5.67, 4.21], "O68": [8.0, 9.8, 1.65], "O71": [6.74, 7.33, 5.88], "O73": [5.0, 5.66, 4.51], "O75": [6.61, 8.36, 10.19], "O76": [-0.97, 1.01, 2.83], "O79": [6.55, -0.5, 6.78], "O81": [8.84, 10.25, 10.09], "O82": [5.69, 2.49, 8.63], "O84": [4.59, 9.3, 5.83], "O85": [6.45, 7.38, 2.07], "O87": [3.69, 3.54, 1.05], "O90": [5.05, 7.76, 7.79], "O92": [1.59, 1.59, 1.84], "O95": [8.01, 1.04, 4.19], "O97": [4.99, 1.61, 0.52], "O98": [4.68, 3.9, 6.24], "O99": [2.73, 8.83, 8.52], "O101": [6.12, 10.35, 12.23], "O102": [7.61, 8.97, 4.13], "O103": [1.37, 7.11, 4.54], "O104": [7.15, 2.46, 1.83]}}], "notes_on_the_results": {"warnings": ["A later check found that this learned potential's quench tends to leave Nb₂O₅ too open. We haven't tested how that affects the defects."]}}